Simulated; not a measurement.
{"series": "Guests making the same hops into vacancies of amorphous Ru₅₀Ta₅₀, in which only the guest changes", "guest": "Pd", "host": "amorphous Ru₅₀Ta₅₀", "what": "One Pd atom on a site of Ru or Ta, hopping into a vacancy of that site's element beside it. A real glass needn't diffuse by vacancies, which can close up, above all when it's warm.", "method": "Plane-wave PAW DFT in our DFT code, in neutral cells at the host's own lattice, with a Gaussian smearing of 0.1 eV and no vibrational terms. r²SCAN relaxed the atoms to about 0.025 eV/Å, and ran climbing-image elastic bands to 0.06, at the one k-point (¼, ¼, ¼) and without the program's default test that a top has only one unstable direction. Its energies are single points with a search for lower electronic states, on a shifted 2×2×2 mesh, with a smooth cutoff centred on 510 eV, and are extrapolated to no smearing. PBEsol and RPBE have the same structures, scaled to the host's volume in that functional, with no relaxation or search of their own, so a very low barrier can come out negative. They start from r²SCAN's state, or for a foreign guest from V to Ni afresh, with a moment on it.", "search": "The learned potential PET-MAD-S 1.6 tried 24 random vacancies, each with up to three of its nearest like atoms. 15 stayed open at both ends of a hop with a barrier, and each took its easiest such hop. r²SCAN ran 12 of them for the host's own atom, and these are among those that it confirmed. So they aren't a fair sample of all its sites, and probably favour that atom over a guest. A guest starts from that atom's band. The potential also relaxed three bowed paths for it, and r²SCAN ran the lowest that went another way, if that was about as low. Other neighbours' hops, and the vacancy's way back round the guest, weren't tried.", "definitions": "The substitution energy is that of exchanging a host atom for the guest, with both elements as reservoirs. It and the binding count from any lower state to which the host relaxed once its atom was put back (host_settled_by_eV). A vacancy's formation energy is against its own element too. The binding is positive where the guest makes the vacancy cheaper to form. The barrier is the path's top over its start. The activation over the host's own atom is the guest's barrier, less that atom's on the same hop and less the binding. An element's reference is its crystal, relaxed in each functional: face-centred cubic Pd (μB an atom: 0.4 in r²SCAN, 0.2 in PBEsol, 0.4 in RPBE, though the real metal is no magnet); hexagonal close-packed Ru; body-centred cubic Ta. A rate is (kT/h) exp(−barrier/kT), with that prefactor assumed, for a guest that is already at the start. It ignores the hop back, and so is no rate of diffusion. Neighbours lie within 0.45 Å of the sum of the two covalent radii. Charges and volumes are Bader's, and are null where the program warned of unstable basins at or beside the guest, and for Be, whose charges proved erratic. Moments are Hirshfeld's, and in a host that is otherwise no magnet a small one on the cell alone may be an artefact. atoms_near lists those within 3.6 Å of the guest, by their x, y and z from it in Å. band is at the one k-point, and gives each image's distance of the guest from its start in Å, and its energy in eV. Of the other bands, an unfinished one was usually stopped as too high, so its top is no saddle, and one to no well ends under 0.05 eV below its top. band's_warnings are the program's own codes. estimated_change_at_a_relaxed_volume_eV comes from the pressures and the bulk modulus, and isn't included in any value.", "lab_check": "This missed its check. In 14 cases in glasses of metals alone, changes between guests in the main method's mean activation over the host's own atom were set against those in measured activation energies of diffusion (Hahn et al., 1987; Dörner and Mehrer, 1991; Sharma et al., 1994; Faupel et al., 2003). They were off by a mean of 0.28 eV, or 99% of their measured size, and 3 of the 6 over 0.3 eV had the right sign. No barrier, binding, substitution energy or vacancy's energy was checked by itself.", "known_errors": "Sites differ, and one guest's barriers in one host scatter by a median 60% of their mean. A missed path leaves a barrier too high. Twice as many bowed paths from another seed moved 48 barriers by a mean of 0.000 eV (0.0% of their mean size). Going from the one k-point to the mesh moved 1309 barriers of voids and vacancies by a mean of 0.05 eV (5% of their mean size), and a 3×3×3 mesh then moved 16 voids' barriers by a mean of 0.02 eV (1% of their mean size). VASP's r²SCAN, on the same structures, differed from 23 barriers by a mean of 0.005 eV (0.5% of their mean size). The test of a top's order left 13 voids' barriers unchanged, 12 of them in metallic glasses. Three more, in trial cells of nitrides, gave no comparison, as the repeat found a lower start. No larger cell was tried.", "the_host": {"cells": "3 periodic cells with no surface, chosen from four or five for a low energy and no strong Bragg peak, though so small a cell can be partly ordered or demixed. Learned potentials quenched them from the melt (NEP89, under 1 GPa, at about 9 K/ps; PET-MAD-S 1.6 at about 60 and 70 K/ps). The learned PET-MAD-S 1.6 annealed each briefly and kept whichever of 550 or more local disturbances, swaps of unlike atoms among them, lowered it, and r²SCAN relaxed it to about zero stress. Such a glass can still settle further, and a deposited film can be more porous, less pure or crystalline.", "atoms_in_a_cell": {"Ru": 50, "Ta": 50}, "in_r²SCAN_without_spin": {"density_g_cm3": 14.5, "one_cell's_rough_bulk_modulus_GPa": 250, "states_at_the_Fermi_level_per_eV_and_atom": 0.72, "mean_Bader_charges_e": {"Ru": -1.0, "Ta": 1.0}}}, "over_the_hops": {"on_Ru_sites": {"substitution_energy_eV": {"count": 2, "mean": {"r²SCAN": 0.02, "PBEsol": -0.13, "RPBE": 0.0}, "r²SCAN's_range": [-0.07, 0.1], "r²SCAN's_standard_error": 0.09, "methods'_agreement_beyond_0.05_eV": {"on_each_member's_sign": {"agree": 1, "disagree": 0, "too_close_to_tell": 1}, "on_each_pair's_order": {"agree": 1, "disagree": 0}}}, "binding_to_the_vacancy_eV": {"count": 2, "mean": {"r²SCAN": 0.12, "PBEsol": 0.17, "RPBE": 0.15}, "r²SCAN's_range": [0.1, 0.14], "r²SCAN's_standard_error": 0.02, "methods'_agreement_beyond_0.05_eV": {"on_each_member's_sign": {"agree": 2, "disagree": 0}, "on_each_pair's_order": {"agree": 0, "disagree": 0, "too_close_to_tell": 1}}}, "barrier_eV": {"count": 2, "mean": {"r²SCAN": 0.56, "PBEsol": 0.61, "RPBE": 0.49}, "r²SCAN's_range": [0.21, 0.9], "r²SCAN's_standard_error": 0.35, "methods'_agreement_beyond_0.05_eV": {"on_each_member's_sign": {"agree": 2, "disagree": 0}, "on_each_pair's_order": {"agree": 1, "disagree": 0}}}, "activation_over_the_host's_own_atom_eV": {"count": 2, "mean": {"r²SCAN": -0.27, "PBEsol": -0.22, "RPBE": -0.27}, "r²SCAN's_range": [-0.39, -0.14], "r²SCAN's_standard_error": 0.12, "methods'_agreement_beyond_0.05_eV": {"on_each_member's_sign": {"agree": 2, "disagree": 0}, "on_each_pair's_order": {"agree": 1, "disagree": 0}}}}, "on_Ta_sites": {"substitution_energy_eV": {"count": 2, "mean": {"r²SCAN": 0.24, "PBEsol": 0.18, "RPBE": 0.19}, "r²SCAN's_range": [-0.2, 0.68], "r²SCAN's_standard_error": 0.44, "methods'_agreement_beyond_0.05_eV": {"on_each_member's_sign": {"agree": 2, "disagree": 0}, "on_each_pair's_order": {"agree": 1, "disagree": 0}}}, "binding_to_the_vacancy_eV": {"count": 2, "mean": {"r²SCAN": 0.03, "PBEsol": -0.02, "RPBE": 0.04}, "r²SCAN's_range": [0.01, 0.05], "r²SCAN's_standard_error": 0.02, "methods'_agreement_beyond_0.05_eV": {"on_each_member's_sign": {"agree": 0, "disagree": 0, "too_close_to_tell": 2}, "on_each_pair's_order": {"agree": 0, "disagree": 0, "too_close_to_tell": 1}}}, "barrier_eV": {"count": 2, "mean": {"r²SCAN": 1.06, "PBEsol": 1.0, "RPBE": 0.99}, "r²SCAN's_range": [0.95, 1.17], "r²SCAN's_standard_error": 0.11, "methods'_agreement_beyond_0.05_eV": {"on_each_member's_sign": {"agree": 2, "disagree": 0}, "on_each_pair's_order": {"agree": 1, "disagree": 0}}}, "activation_over_the_host's_own_atom_eV": {"count": 2, "mean": {"r²SCAN": 0.19, "PBEsol": 0.28, "RPBE": 0.17}, "r²SCAN's_range": [-0.07, 0.45], "r²SCAN's_standard_error": 0.26, "methods'_agreement_beyond_0.05_eV": {"on_each_member's_sign": {"agree": 1, "disagree": 1}, "on_each_pair's_order": {"agree": 1, "disagree": 0}}}}}, "hops": [{"hop": 1, "cell": 1, "between_sites_of": "Ru", "barrier_eV": {"r²SCAN": 0.21, "PBEsol": 0.36, "RPBE": 0.22}, "end_over_start_eV": {"r²SCAN": -0.63, "PBEsol": -0.61, "RPBE": -0.63}, "substitution_energy_eV": {"r²SCAN": 0.1, "PBEsol": -0.04, "RPBE": 0.08}, "binding_to_the_vacancy_eV": {"r²SCAN": 0.14, "PBEsol": 0.22, "RPBE": 0.18}, "activation_over_the_host's_own_atom_eV": {"r²SCAN": -0.14, "PBEsol": -0.1, "RPBE": -0.15}, "barrier_of_the_host's_own_atom_eV": {"r²SCAN": 0.21, "PBEsol": 0.24, "RPBE": 0.19}, "vacancy's_formation_energy_with_no_guest_eV": {"r²SCAN": 2.15, "PBEsol": 2.3, "RPBE": 2.03}, "log10_of_the_hop's_rate_per_s": {"100 °C": {"r²SCAN": 10.0, "PBEsol": 8.1, "RPBE": 9.9, "spread": 1.9}, "400 °C": {"r²SCAN": 11.6, "PBEsol": 10.5, "RPBE": 11.5, "spread": 1.1}}, "in_r²SCAN": {"with_no_vacancy": {"distance_from_the_site_Å": 0.1, "neighbours": {"Ru": {"count": 6, "shortest_Å": 2.62, "mean_Å": 2.81}, "Ta": {"count": 6, "shortest_Å": 2.53, "mean_Å": 2.78}}, "charge_e": -0.94, "volume_Å³": 16.4, "moment_μB": 0.0}, "at_the_start": {"neighbours": {"Ru": {"count": 5, "shortest_Å": 2.6, "mean_Å": 2.86}, "Ta": {"count": 6, "shortest_Å": 2.49, "mean_Å": 2.8}}, "charge_e": -0.92, "volume_Å³": 18.2, "moment_μB": 0.0, "atoms_near": "Ta 0.16 2.29 0.97; Ru -1.92 -1.42 -1.03; Ta 1.58 -0.76 2.03; Ru 2.24 -1.25 -0.90; Ru -1.19 -1.98 1.61; Ta 1.72 1.55 -1.61; Ta 0.02 -0.97 -2.68; Ta -2.63 0.55 1.14; Ru 2.69 1.22 0.71; Ta 0.14 -3.02 -0.29; Ru -0.60 0.34 3.07"}, "at_the_top": {"neighbours": {"Ru": {"count": 4, "shortest_Å": 2.57, "mean_Å": 2.98}, "Ta": {"count": 8, "shortest_Å": 2.5, "mean_Å": 3.01}}, "charge_e": -0.88, "volume_Å³": 19.2, "moment_μB": 0.0, "atoms_near": "Ta 0.65 1.88 1.53; Ru -1.55 -1.98 -0.57; Ta 2.18 1.14 -1.15; Ta 0.44 -1.41 -2.33; Ta -2.32 0.25 1.65; Ru 2.53 -1.50 -0.40; Ta 1.84 -0.99 2.28; Ru -0.81 -2.22 2.04; Ta -0.27 1.56 -2.80; Ru 0.50 3.06 -0.99; Ta 0.54 -3.32 0.17; Ta -2.52 -0.14 -2.47; Ru 3.21 0.98 1.14; Ru -1.52 3.14 0.83; Ru -0.16 0.04 3.58"}, "moving_most_across_the_top": "the guest", "at_the_end": {"neighbours": {"Ru": {"count": 5, "shortest_Å": 2.63, "mean_Å": 2.92}, "Ta": {"count": 6, "shortest_Å": 2.64, "mean_Å": 2.83}}, "charge_e": -0.96, "volume_Å³": 18.8, "moment_μB": 0.0}, "jump_Å": 2.15, "neighbours_left_behind": 6, "other_atoms_that_moved_over_1_Å": [], "band": [[0.0, 0.0], [0.2, 0.07], [0.7, 0.22], [1.2, -0.08], [1.6, -0.47], [2.0, -0.6], [2.1, -0.63]], "moved_with_spin": false, "rise_in_the_cell's_pressure_from_start_to_top_GPa": 0.18, "estimated_change_at_a_relaxed_volume_eV": {"barrier": 0.0}}}, {"hop": 2, "cell": 1, "between_sites_of": "Ta", "barrier_eV": {"r²SCAN": 0.95, "PBEsol": 0.88, "RPBE": 0.89}, "end_over_start_eV": {"r²SCAN": -0.14, "PBEsol": -0.2, "RPBE": -0.12}, "substitution_energy_eV": {"r²SCAN": -0.2, "PBEsol": -0.21, "RPBE": -0.21}, "binding_to_the_vacancy_eV": {"r²SCAN": 0.01, "PBEsol": -0.03, "RPBE": 0.03}, "activation_over_the_host's_own_atom_eV": {"r²SCAN": 0.45, "PBEsol": 0.45, "RPBE": 0.37}, "barrier_of_the_host's_own_atom_eV": {"r²SCAN": 0.49, "PBEsol": 0.47, "RPBE": 0.48}, "vacancy's_formation_energy_with_no_guest_eV": {"r²SCAN": 2.5, "PBEsol": 2.61, "RPBE": 2.3}, "log10_of_the_hop's_rate_per_s": {"100 °C": {"r²SCAN": 0.1, "PBEsol": 1.0, "RPBE": 0.9, "spread": 0.9}, "400 °C": {"r²SCAN": 6.1, "PBEsol": 6.6, "RPBE": 6.5, "spread": 0.5}}, "in_r²SCAN": {"with_no_vacancy": {"distance_from_the_site_Å": 0.1, "neighbours": {"Ru": {"count": 6, "shortest_Å": 2.75, "mean_Å": 2.91}, "Ta": {"count": 7, "shortest_Å": 2.58, "mean_Å": 2.97}}, "charge_e": -0.78, "volume_Å³": 17.5, "moment_μB": 0.0}, "at_the_start": {"neighbours": {"Ru": {"count": 7, "shortest_Å": 2.76, "mean_Å": 2.94}, "Ta": {"count": 6, "shortest_Å": 2.58, "mean_Å": 2.92}}, "charge_e": -0.74, "volume_Å³": 17.9, "moment_μB": 0.0, "atoms_near": "Ta 1.61 -0.50 -1.95; Ta -1.30 0.79 2.12; Ru -1.89 2.00 -0.30; Ru -2.73 -0.55 0.13; Ru 1.34 -2.46 -0.11; Ta -1.12 -2.54 0.94; Ru 2.24 1.89 0.32; Ru 0.30 -1.31 2.66; Ta 0.25 2.28 -1.98; Ru -1.11 -2.15 -1.82; Ta -1.72 0.16 -2.55; Ru 3.27 -0.37 -0.01; Ta 0.23 3.24 0.63"}, "at_the_top": {"neighbours": {"Ru": {"count": 5, "shortest_Å": 2.55, "mean_Å": 2.71}, "Ta": {"count": 5, "shortest_Å": 2.63, "mean_Å": 3.14}}, "charge_e": -0.54, "volume_Å³": 19.0, "moment_μB": 0.0, "atoms_near": "Ru -0.81 -1.73 1.70; Ru 1.27 2.09 -0.96; Ta -2.42 0.71 0.75; Ru 2.29 -0.25 -1.40; Ru 0.23 -2.47 -1.27; Ru -0.28 2.24 1.79; Ta 0.07 -0.43 -2.91; Ta 2.40 -2.33 0.26; Ta -2.21 -2.53 -0.29; Ta -0.86 3.24 -0.59; Ta -0.84 0.37 3.48"}, "moving_most_across_the_top": "the guest", "at_the_end": {"neighbours": {"Ru": {"count": 7, "shortest_Å": 2.59, "mean_Å": 2.82}, "Ta": {"count": 4, "shortest_Å": 2.69, "mean_Å": 2.97}}, "charge_e": -0.53, "volume_Å³": 17.5, "moment_μB": 0.0}, "jump_Å": 3.18, "neighbours_left_behind": 9, "other_atoms_that_moved_over_1_Å": [], "band": [[0.0, 0.0], [0.1, 0.09], [0.1, 0.06], [0.4, 0.2], [1.0, 0.64], [1.6, 0.99], [2.3, 0.64], [2.8, 0.2], [3.2, -0.11]], "moved_with_spin": false, "rise_in_the_cell's_pressure_from_start_to_top_GPa": -0.01, "estimated_change_at_a_relaxed_volume_eV": {"barrier": 0.0}}}, {"hop": 3, "cell": 2, "between_sites_of": "Ru", "barrier_eV": {"r²SCAN": 0.9, "PBEsol": 0.85, "RPBE": 0.76}, "end_over_start_eV": {"r²SCAN": 0.17, "PBEsol": 0.22, "RPBE": 0.2}, "substitution_energy_eV": {"r²SCAN": -0.07, "PBEsol": -0.21, "RPBE": -0.08}, "binding_to_the_vacancy_eV": {"r²SCAN": 0.1, "PBEsol": 0.11, "RPBE": 0.12}, "activation_over_the_host's_own_atom_eV": {"r²SCAN": -0.39, "PBEsol": -0.34, "RPBE": -0.4}, "barrier_of_the_host's_own_atom_eV": {"r²SCAN": 1.19, "PBEsol": 1.08, "RPBE": 1.04}, "vacancy's_formation_energy_with_no_guest_eV": {"r²SCAN": 2.29, "PBEsol": 2.21, "RPBE": 2.06}, "log10_of_the_hop's_rate_per_s": {"100 °C": {"r²SCAN": 0.7, "PBEsol": 1.4, "RPBE": 2.6, "spread": 1.9}, "400 °C": {"r²SCAN": 6.4, "PBEsol": 6.8, "RPBE": 7.4, "spread": 1.0}}, "in_r²SCAN": {"with_no_vacancy": {"distance_from_the_site_Å": 0.0, "neighbours": {"Ru": {"count": 5, "shortest_Å": 2.61, "mean_Å": 2.72}, "Ta": {"count": 7, "shortest_Å": 2.75, "mean_Å": 2.88}}, "charge_e": -0.9, "volume_Å³": 16.9, "moment_μB": 0.0}, "at_the_start": {"neighbours": {"Ru": {"count": 4, "shortest_Å": 2.71, "mean_Å": 2.75}, "Ta": {"count": 7, "shortest_Å": 2.75, "mean_Å": 2.87}}, "charge_e": -0.96, "volume_Å³": 18.4, "moment_μB": 0.0, "atoms_near": "Ru -0.04 0.20 2.70; Ru -0.83 -0.93 -2.41; Ta 0.58 -2.55 -0.85; Ta 2.41 1.10 0.75; Ru -1.88 1.47 -1.40; Ta -2.60 -0.93 -0.43; Ru 1.77 -1.60 1.49; Ta -2.02 1.63 1.22; Ta 0.17 2.86 -0.28; Ta 0.91 1.19 -2.58; Ta -0.92 -2.38 1.70"}, "at_the_top": {"neighbours": {"Ru": {"count": 4, "shortest_Å": 2.75, "mean_Å": 2.88}, "Ta": {"count": 5, "shortest_Å": 2.59, "mean_Å": 2.83}}, "charge_e": -0.75, "volume_Å³": 19.2, "moment_μB": 0.0, "atoms_near": "Ta 1.49 1.26 1.71; Ta -0.26 1.36 -2.19; Ta -0.59 -2.59 -0.17; Ru -2.01 -0.77 -1.71; Ru 0.85 -1.61 2.10; Ru -1.03 0.31 2.76; Ta -0.84 2.83 0.43; Ru 1.73 2.37 -0.73; Ta 2.31 -2.37 -0.33; Ru -2.90 1.62 -0.66"}, "moving_most_across_the_top": "the guest", "at_the_end": {"neighbours": {"Ru": {"count": 4, "shortest_Å": 2.8, "mean_Å": 2.89}, "Ta": {"count": 8, "shortest_Å": 2.72, "mean_Å": 2.93}}, "charge_e": -0.97, "volume_Å³": 18.8, "moment_μB": 0.0}, "jump_Å": 2.94, "neighbours_left_behind": 7, "other_atoms_that_moved_over_1_Å": [], "band": [[0.0, 0.0], [0.2, 0.14], [0.8, 0.65], [1.3, 0.91], [2.0, 0.65], [2.4, 0.41], [2.8, 0.21], [2.9, 0.29], [2.9, 0.34], [2.9, 0.08], [2.9, 0.0]], "moved_with_spin": false, "rise_in_the_cell's_pressure_from_start_to_top_GPa": -0.07, "estimated_change_at_a_relaxed_volume_eV": {"barrier": 0.0}}}, {"hop": 4, "cell": 3, "between_sites_of": "Ta", "barrier_eV": {"r²SCAN": 1.17, "PBEsol": 1.12, "RPBE": 1.08}, "end_over_start_eV": {"r²SCAN": -0.21, "PBEsol": -0.38, "RPBE": -0.21}, "substitution_energy_eV": {"r²SCAN": 0.68, "PBEsol": 0.56, "RPBE": 0.59}, "binding_to_the_vacancy_eV": {"r²SCAN": 0.05, "PBEsol": 0.0, "RPBE": 0.04}, "activation_over_the_host's_own_atom_eV": {"r²SCAN": -0.07, "PBEsol": 0.11, "RPBE": -0.03}, "barrier_of_the_host's_own_atom_eV": {"r²SCAN": 1.18, "PBEsol": 1.02, "RPBE": 1.07}, "vacancy's_formation_energy_with_no_guest_eV": {"r²SCAN": 3.33, "PBEsol": 3.53, "RPBE": 3.11}, "log10_of_the_hop's_rate_per_s": {"100 °C": {"r²SCAN": -2.9, "PBEsol": -2.2, "RPBE": -1.7, "spread": 1.2}, "400 °C": {"r²SCAN": 4.4, "PBEsol": 4.8, "RPBE": 5.0, "spread": 0.6}}, "in_r²SCAN": {"with_no_vacancy": {"distance_from_the_site_Å": 0.3, "neighbours": {"Ru": {"count": 9, "shortest_Å": 2.68, "mean_Å": 2.89}, "Ta": {"count": 6, "shortest_Å": 2.64, "mean_Å": 3.15}}, "charge_e": -0.51, "volume_Å³": 16.7, "moment_μB": 0.0}, "at_the_start": {"neighbours": {"Ru": {"count": 8, "shortest_Å": 2.66, "mean_Å": 2.84}, "Ta": {"count": 5, "shortest_Å": 2.64, "mean_Å": 3.07}}, "charge_e": -0.54, "volume_Å³": 17.2, "moment_μB": 0.0, "atoms_near": "Ta 1.36 -0.26 2.24; Ru 0.97 0.30 -2.46; Ru -1.47 2.28 0.04; Ru -2.65 -0.05 0.83; Ru 0.63 -2.18 -1.73; Ru 0.79 -2.56 0.99; Ru -2.20 -0.88 -1.61; Ta 2.69 -1.17 -0.48; Ru 2.67 1.31 -0.03; Ru -1.07 1.21 2.60; Ta 0.81 2.55 1.66; Ta -1.53 1.46 -2.51; Ta 0.99 2.82 -1.41; Ru -1.58 -1.69 2.66"}, "at_the_top": {"neighbours": {"Ru": {"count": 6, "shortest_Å": 2.51, "mean_Å": 2.71}, "Ta": {"count": 3, "shortest_Å": 2.71, "mean_Å": 3.22}}, "charge_e": -0.43, "volume_Å³": 18.6, "moment_μB": 0.0, "atoms_near": "Ru 2.06 -1.31 0.59; Ru -1.99 1.49 0.61; Ru -1.01 -0.16 2.44; Ru -1.43 0.95 -2.01; Ta 1.90 1.22 1.50; Ru 1.53 -0.76 -2.18; Ru 1.42 1.87 -2.08; Ta 1.08 -3.08 -0.97; Ru -0.42 3.44 -0.41; Ta -0.48 -1.83 -2.98"}, "moving_most_across_the_top": "the guest", "at_the_end": {"neighbours": {"Ru": {"count": 7, "shortest_Å": 2.7, "mean_Å": 2.8}, "Ta": {"count": 5, "shortest_Å": 2.86, "mean_Å": 3.1}}, "charge_e": -0.46, "volume_Å³": 17.3, "moment_μB": 0.0}, "jump_Å": 3.44, "neighbours_left_behind": 10, "other_atoms_that_moved_over_1_Å": [], "band": [[0.0, 0.0], [0.2, 0.07], [0.7, 0.47], [1.1, 0.86], [1.8, 1.2], [2.5, 0.79], [3.3, -0.05], [3.4, -0.17]], "moved_with_spin": false, "rise_in_the_cell's_pressure_from_start_to_top_GPa": -0.11, "estimated_change_at_a_relaxed_volume_eV": {"barrier": 0.0}}}], "run_times": ["r²SCAN relaxations and elastic bands in our DFT code, for a hop into a vacancy, 4 runs (99 atoms): 35 to 49 s each on one H200.", "searches for lower electronic states, and single points in r²SCAN, PBEsol and RPBE, in our DFT code, 7 runs (99 to 100 atoms): 46 to 170 s each on one H200.", "a search for paths on the learned potential PET-MAD-S 1.6, 4 runs (99 atoms): 587 to 763 s each on 4 vCPUs (AMD EPYC).", "r²SCAN relaxations and elastic bands in our DFT code, for a hop into a vacancy, 4 runs (99 atoms): 848 to 2,124 s each on 16 vCPUs (Intel Xeon 6975P-C, Intel Xeon Platinum 8488C).", "searches for lower electronic states, and single points in r²SCAN, PBEsol and RPBE, in our DFT code, 7 runs (99 to 100 atoms): 2,159 to 7,649 s each on 16 vCPUs (Intel Xeon, Intel Xeon 6975P-C, Intel Xeon Platinum 8488C).", "r²SCAN relaxations in our DFT code, of a guest on the host's site, 4 runs (100 atoms): 203 to 274 s each on 8 vCPUs (AMD EPYC).", "searches for lower electronic states, and single points in r²SCAN, PBEsol and RPBE, in our DFT code (99 atoms): 181 s on one H100.", "r²SCAN relaxation of an element's crystal in our DFT code, 3 runs (1 to 2 atoms): 9 to 12 s each on 8 vCPUs (AMD EPYC).", "PBEsol relaxation of an element's crystal in our DFT code, 3 runs (1 to 2 atoms): 8 to 9 s each on 8 vCPUs (AMD EPYC).", "RPBE relaxation of an element's crystal in our DFT code, 3 runs (1 to 2 atoms): 8 to 9 s each on 8 vCPUs (AMD EPYC)."]}